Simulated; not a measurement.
{"formula": "Li2CuRuF8", "space_group": "Cmmm", "property": "relaxed structure and formation energy", "method": {"name": "r²SCAN+U (U = 3 eV on Cu)", "program": "dft", "known_error": "On oxides, oxysalts and halides of mono- and divalent Cu in our tests, each left out of the fit of its elements' energies, it missed measured formation enthalpies by 0.02 eV per atom on average. Its competing phases and elements may have used any of our builds. Put on one zero, their energies agreed within 0.13 meV per atom in nine of ten, but about one magnetic run in fifty ended in another state."}, "notes": ["A learned potential took the relaxation's first steps, and DFT finished it. No distortion of lower symmetry was looked for, except any that an order of spins or orbitals brings, so the crystal may be unstable against one.", "The hull is built from a list of measured and predicted phases of these elements, in the same method. Most of those were relaxed by a learned potential and then loosely by DFT, which in a few left the potential's cell as it was.", "The energies of the metals with a U, and of O₂, F₂ and Cl₂, each have a shift that is fitted to measured formation enthalpies.", "A label such as F1 counts that element's sites, in the structure's order.", "The formation energy is relative to bcc Li, Cu's fitted energy, hcp Ru and F₂'s fitted energy.", "Our list of phases has no other structure of this formula, so none was compared.", "Its gap is called direct or indirect in the zone of the magnetic cell, which is twice as large as the crystal's primitive cell and folds its bands.", "The calculation leaves out spin–orbit coupling, which is strong on Ru, and can change or remove the moments, and with them the order and any gap.", "r²SCAN+U can choose the wrong magnetic order, or give one to a crystal that really has none.", "Where Cu is beyond divalent, the gap and the moments can be false: r²SCAN with a U gave both to LaCuO₃, whose films are paramagnetic metals (Wang et al., arXiv:2504.07369, 2025)."], "caution": "Some of these results are doubtful; see the notes after them.", "values": {"formation_energy_eV_per_atom": -2.391, "energy_above_hull_meV_per_atom": 19, "band_gap_eV": 0.93, "gap_is_direct": true, "least_direct_gap_eV": 0.93, "density_g_per_cm3": 4.14, "volume_Å3_per_atom": 11.04, "magnetic_order": "antiferromagnetic", "kind_of_order_is_decided_in_this_method": false, "net_moment_μB_per_formula_unit": 0.0, "dimensions_of_bonding": 3, "is_polar": false, "nearest_neighbours_Å": {"Cu–F": 1.85, "Ru–F": 1.87, "Li–F": 1.93}, "neighbours": {"Li": "6 F (2 at 1.93, 2 at 2.02 and 2 at 2.20 Å) [LiF₆ octahedron, uneven bonds, angles 72 to 101°]", "Cu": "6 F (2 at 1.85 and 4 at 2.15 Å, the nearest two 180° apart) [CuF₆ octahedron, uneven bonds, angles 73 to 107°]", "Ru": "6 F (2 at 1.87 and 4 at 1.95 Å) [RuF₆ octahedron, angles 82 to 98°]", "F1": "1 Cu at 1.85 Å and 2 Li at 1.93 Å", "F2": "1 Ru at 1.87 Å and 2 Li at 2.20 Å", "F3": "1 Ru at 1.95 Å, 1 Li at 2.02 Å and 1 Cu at 2.15 Å"}, "shortest_distances_of_other_pairs_Å": {"Li–Li": 2.84, "Cu–Ru": 3.19, "Li–Cu": 3.47, "Li–Ru": 3.63}, "lowest_mixture_of_other_formulas": [{"formula": "Li2RuF6", "space_group": "P4_2/mnm", "share_of_atoms": 0.75, "formation_energy_eV_per_atom": -2.587, "structure_is_from": "the Materials Project"}, {"formula": "CuF2", "space_group": "P2_1/c", "share_of_atoms": 0.25, "formation_energy_eV_per_atom": -1.878, "structure_is_from": "the Materials Project"}], "energy_above_that_mixture_meV_per_atom": 19}, "structure": {"cell": {"a": 6.335, "b": 6.544, "c": 6.39}, "sites": [["Li", "4k", 0, 0, 0.2223], ["Cu", "2b", 0.5, 0, 0], ["Ru", "2c", 0.5, 0, 0.5], ["F", "4g", 0.2074, 0, 0], ["F", "4h", 0.2042, 0, 0.5], ["F", "8n", 0, 0.3045, 0.2699]], "relaxed_in": "r²SCAN+U (U = 3 eV on Cu)", "before_relaxation": {"source": "a calculated one from the Alexandria database", "space_group": "Cmmm", "cell": {"a": 6.435, "b": 6.688, "c": 6.567}, "sites": [["Li", "4k", 0, 0, 0.2218], ["Cu", "2b", 0.5, 0, 0], ["Ru", "2c", 0.5, 0, 0.5], ["F", "4g", 0.2077, 0, 0], ["F", "4h", 0.2046, 0, 0.5], ["F", "8n", 0, 0.3066, 0.2746]]}}, "notes_on_the_results": {"notes": ["Through its 6 F, Li shares edges with 2 Li, and corners with 4 Cu and 4 Ru. Through its 6 F, Cu shares edges with 2 Ru, and corners with 8 Li. Through its 6 F, Ru shares edges with 2 Cu, and corners with 8 Li.", "The magnetic order is undecided, since the lowest states are too close to rank with confidence.", "The gap depends on the order: in r²SCAN+U and on the same k-points, another state, with a net moment of 3.0 μB per formula unit, has a gap that is 0.05 eV narrower.", "Occupations of the d shells' natural orbitals, out of 1 for each spin, with U = 3 eV on Cu: Cu, majority 1.00 × 2, 0.99 × 3 and minority 1.00 × 3, 0.99, 0.22.", "The electrons with a U may settle in several states, and this is the lowest that a search found in this cell.", "The crystal has moments on Ru, which has no U, and in our tests on such compounds the gap in r²SCAN+U was typically a third of HSE06's."]}, "run_times": {"relaxation_and_ground_state": ["The learned potential PET-MAD, first guess at the structure, which DFT may not use (12 atoms): 12 s on 4 vCPUs (AMD EPYC).", "r²SCAN+U single point, 12 runs: from 11 s (12 atoms, 150 k-points, light settings) to 36 s (12 atoms, 288 k-points, spin-polarised) on 4 vCPUs (Intel Xeon), summing to 3.9 min.", "r²SCAN+U single point, 8 runs (24 atoms, spin-polarised): from 6 s (75 k-points, light settings) to 33 s (144 k-points) on 16 vCPUs, summing to 2.5 min.", "r²SCAN+U search for the lowest filling of the orbitals, 2 runs (spin-polarised, light settings): 19 s (24 atoms, 18 k-points) and 38 s (12 atoms, 32 k-points) on 4 vCPUs (Intel Xeon).", "r²SCAN+U relaxation (12 atoms, 150 k-points, spin-polarised, 7 steps): 24 s on 16 vCPUs (Intel Xeon).", "r²SCAN+U single point with band energies, 3 runs (24 atoms, 144 k-points, spin-polarised): from 9 s (bands at 10 k-points) to 52 s (bands at 161 k-points) on 16 vCPUs, summing to 1.8 min.", "Together these used 95 vCPU-minutes."]}}